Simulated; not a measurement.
{"formula": "SrRh2Al2", "space_group": "P4/nmm", "property": "orbital make-up of the electronic states", "method": {"name": "r²SCAN, with Löwdin's projections of the states", "program": "our DFT code", "known_error": "In our tests on 61 crystals, our DFT code and VASP agreed within 0.05 eV on a centre and 1 point on a share nine times in ten, but another choice of orbitals often changes a share by 10 to 60% of itself, and typically moves a centre by 0.1 eV, or by 0.3 for an early metal's d and 0.7 for a metal's p."}, "notes": ["Our DFT code projects the states on free atoms' orbitals, made orthogonal by Löwdin's method, and our own script averages over energy, so counts and shares are approximate.", "A shell's centre is the mean energy of the middle 80% of its filled states, over all its element's atoms, and its marks are the means around their 10% and 90% points. Its count includes its share of the bonds, so a formally empty shell has one too.", "Energies are from the Fermi level, and states are counted down to −12 eV, or −17 for Al 3p. A shell may have gaps between its marks, so its centre is a mean and needn't be a level. Weight in a distant band can pull a mark far out, and the centre too.", "Densities of states are of both spins, and are converged to about 5%, except beside narrow peaks and in dips. Those at the Fermi level are averaged over about 0.1 eV, so beside a steep edge they take in its tail.", "The rest of the states lies in shells that aren't named, such as most elements' outer s, or in no orbital, as between the atoms. Most metals' empty p shells aren't projected on, so their neighbours' counts and shares take in part of that weight.", "The empty d shell of Sr is projected on for the shares, and not for the counts.", "The d shell of Sr is wide enough to take in part of the neighbours' states, so its weight at the Fermi level can be too high."], "caution": "The crystal's structure or ground state is in some doubt; see the notes after the results.", "values": {"filled_shells": {"Rh 4d": {"electrons_per_atom": 8.7, "centre_eV": -2.44, "lower_mark_eV": -4.0, "upper_mark_eV": -1.4}, "Al 3p": {"electrons_per_atom": 2.0, "centre_eV": -2.87, "lower_mark_eV": -5.3, "upper_mark_eV": -0.6}}, "states_at_the_fermi_level_per_eV_per_atom": 0.42, "mean_states_per_eV_per_atom_in_ranges_from_the_fermi_level": {"−1.5 to 0 eV": 0.46, "−0.3 to 0 eV": 0.35, "0 to 0.3 eV": 0.39, "0 to 1.5 eV": 0.48}, "shares_at_the_fermi_level_percent": {"Al 3p": 40, "Rh 4d": 31, "Sr 4d": 14, "the rest": 15}, "states_at_the_fermi_level_per_eV_per_atom_of_its_element": {"Sr 4d": 0.29, "Rh 4d": 0.32, "Al 3p": 0.42}}, "structure": {"origin_choice": 2, "cell": {"a": 4.349, "c": 10.062}, "sites": [["Sr", "2c", 0.25, 0.25, 0.2391], ["Rh", "2a", 0.75, 0.25, 0], ["Rh", "2c", 0.25, 0.25, 0.624], ["Al", "2b", 0.75, 0.25, 0.5], ["Al", "2c", 0.25, 0.25, 0.8843]], "relaxed_in": "r²SCAN", "starting_structure": "a calculated one from the Open Quantum Materials Database"}, "ground_state": {"method": "r²SCAN", "program": "our DFT code", "energy_above_hull_meV_per_atom": 146, "magnetic_order": "none"}, "notes_on_the_results": {"notes": ["Within 1.5 eV of the Fermi level the density of states, per eV and atom and averaged over about 0.1 eV, is highest (1.12) at the lower end of that range. Within 1.5 eV of the Fermi level it is lowest (0.28) at −0.60 eV.", "The remaining notes are on the crystal's structure and ground state.", "Another structure of this formula, one built by analogy with a form of SrRh₂Ga₂, in space group Fddd, lies 22 meV per atom below the crystal."]}, "run_times": {"this_property": ["Our DFT code, r²SCAN single point with density of states, 2 runs (10 atoms, 256 k-points, 1,575-point k-mesh for the density of states): 9 to 11 s each on 16 vCPUs.", "Of these, the runs added for the analysis of the shells (methods run: r²SCAN) used 2.4 vCPU-minutes.", "Of these, the runs added for the analysis of the Fermi level (methods run: r²SCAN) used 2.9 vCPU-minutes.", "A calculation may also rest on runs that weren't added for it."]}}